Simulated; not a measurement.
{"formula": "La4Ti3O12", "space_group": "P-1", "property": "large polarons", "method": {"name": "r²SCAN, by Fröhlich's model and Feynman's solution of it, from the band masses, the Born charges and the vibrations at Γ", "program": "dft", "known_error": "In our tests on six simple semiconductors and halides, the electrons' coupling lay within 20% of the value that follows from measurements in five (listed by Devreese, arXiv:cond-mat/0004497) and was half of it in CuCl (whose measured phonon we took from memory), and holes, edges of d or f bands and compounds of Pb, Bi or Po weren't tested."}, "notes": ["Masses are in electron masses, at the polar phonons' energy from each band edge, and α is the Fröhlich coupling. The model leaves out short-range forces, which can trap a carrier whatever its α.", "Here k is in the reciprocal vectors of the cell that is given.", "The remaining notes are on the crystal's structure and ground state.", "The gap in r²SCAN is typically 20 to 30% too narrow, by our tests."], "caution": "Some of these results are doubtful; see the notes after them.", "values": {"electron_frohlich_coupling": null, "electron_polaron_binding_meV": null, "electron_polaron_mass_m_e": null, "hole_frohlich_coupling": null, "hole_polaron_binding_meV": null, "hole_polaron_mass_m_e": null, "mean_longitudinal_polar_phonon_meV": null}, "structure": {"cell": {"a": 5.537, "b": 5.646, "c": 7.913, "alpha": 91.42, "beta": 90.72, "gamma": 90.51}, "sites": [["La", "2i", 0.0113, 0.5392, 0.2678], ["La", "2i", 0.4891, 0.069, 0.2729], ["Ti", "1a", 0, 0, 0], ["Ti", "1b", 0, 0, 0.5], ["Ti", "1e", 0.5, 0.5, 0], ["O", "2i", 0.0777, 0.0104, 0.7569], ["O", "2i", 0.176, 0.2864, 0.4653], ["O", "2i", 0.2194, 0.2765, 0.0457], ["O", "2i", 0.2731, 0.7849, 0.0469], ["O", "2i", 0.2837, 0.8242, 0.4575], ["O", "2i", 0.412, 0.5158, 0.7732]], "relaxed_in": "r²SCAN", "starting_structure": "a calculated one from the Materials Project"}, "ground_state": {"method": "r²SCAN", "program": "dft", "energy_above_hull_meV_per_atom": 84, "magnetic_order": "none"}, "notes_on_the_results": {"notes": ["A vibration at Γ is imaginary, at 188i cm⁻¹, so the crystal would distort. That vibration's kinetic energy is 64% Ti and 36% O.", "ε∞ is 5.31. What follows is for the undistorted crystal, and leaves out any vibration that stays imaginary with the long wave's own field. By the others, 1/ε∞ − 1/ε₀, as a mean over directions, is 0.211, which is over 1/ε∞, as it can be only in an unstable crystal. The longitudinal polar modes that screen most lie between 18 and 89 meV. One mean stands for them only roughly. Of all this, only ε∞ counts as a value.", "Electrons, at Γ: the conductivity mass is 0.98, and α uses ⟨√m⟩² = 1.3. Summed over the polar modes, α is 3.78, and with a mean phonon of 59 meV the length √(ħ/2mω) is 6.9 Å. The polaron is bound by 237 meV, and its mass is 3.6. With the band's anisotropy, the coupling is taken to add to the polaron's mass as α = 4.90 would in a round band. By direction and band, the masses run from about 0.59 to 16 or more, so one mass stands for them only roughly. None of these numbers for the electrons counts as a value, since the crystal would distort.", "Holes, at the zone-boundary point k = (0.5, 0, −0.5): the conductivity mass is 0.52, and α uses ⟨√m⟩² = 2.7. Summed over the polar modes, α is 5.37, and with a mean phonon of 60 meV the length √(ħ/2mω) is 4.8 Å. That is only a few atomic spacings, so the model's values are rough, and the carrier may well trap itself and hop. The polaron is bound by 347 meV, and its mass is 0.98. With the band's anisotropy, the coupling is taken to add to the polaron's mass as α = 3.03 would in a round band. By direction and band, the masses run from about 1.0 to 19 or more, so one mass stands for them only roughly. None of these numbers for the holes counts as a value, since the crystal would distort, and since in some directions their band turns back short of the energy at which its mass is fitted, which can make the conductivity mass several times too light, and since in r²SCAN another valley at a point near k = (0.39, 0, 0.05), or a flat stretch of the band, lies within 0.05 eV of their edge, and the model leaves that out.", "The remaining notes are on the crystal's structure and ground state.", "Another structure of this formula, a measured one (COD 1526720) in space group R-3, lies 75 meV per atom below the crystal."]}, "run_times": {"this_property": ["r²SCAN DFPT Γ-point phonons, permittivity and Born charges with their ground state (19 atoms, 64 k-points, further k-points of its own for the field's response): 47 s on 16 vCPUs (AMD EPYC).", "r²SCAN single point with band energies, 4 runs (19 atoms, 36 k-points): from 5 s to 27 s (both of those: bands at 37 k-points) on 16 vCPUs, summing to 57 s.", "r²SCAN single point with band energies, 3 runs (19 atoms, 36 k-points): from 6 s (bands at 7 k-points) to 7 s (bands at 15 k-points) on 4 vCPUs (AMD EPYC), summing to 20 s.", "Together these used 29 vCPU-minutes."]}}